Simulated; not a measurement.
{"series": "Scattering at the faces of Ir (fcc), with about 8 N atoms on each nm², laid at random and annealed", "what_changes": "the face", "about": "These values are gathered from the members' own records, and the series may have further members that aren't given here. A pair of members is compared in the methods that have both. The methods disagree on it if two put it in opposite orders, each by more than any stated margin, and it's otherwise too close to tell if one is within that margin. Signs are counted likewise. A percentage is null where the mean size is within the margin. Agreement between methods doesn't show that they're right.", "quantities": [{"quantity": "drift_lost", "methods_and_checks": ["Plane-wave PAW DFT in the DFT code gave the probabilities with which the face reflects each Bloch state at the Fermi level of a half-infinite crystal into each other one. Boltzmann's equation then gave what that costs a current along the face, with the crystal's own band velocities and one mean free path for all states. Nothing is fitted. Structures were relaxed in r²SCAN (with rVV10 under a sheet), in cells about 1 nm wide, but for steps and ordered layers. A learned potential first relaxed any defects and roughness, and annealed or melted any cover that was laid at random, which may have ordered. All methods share those structures. Faces and their endings were chosen by their geometry, and not by their energies. drift_lost is 0 for a face that keeps every electron's velocity along it, and 1 for a diffuse one, and it passes 1 where electrons are turned back. One minus it is the specularity that gives a thick film the same resistivity under Fuchs' boundary condition on this crystal's own Fermi surface. That isn't the one that the free-electron formula would fit, nor the share that keeps its wavevector. The added resistivity times the thickness is for one such face on a film that is much thicker than the mean free path, and doesn't depend on that path. Both are means over the current's directions in the face, unless one is named. A point defect's cross-section is the rise in drift_lost over the flat bare face's, times the area for each defect. The atoms are frozen. Left out are roughness on scales beyond the cell, any conduction by surface states or by a covering layer itself, collisions while an electron lingers at the face, and a thin film's own quantised bands. This method missed its lab check. The main method differed from 14 measured rises in resistivity of thin single-crystal films, of 6 elemental metals, by a factor of 1.8 on average (all too low), with a guessed roughness or cover and the other face diffuse. In the one magnet it was over fourfold too low. It differed from 12 measured effects of covering or roughening a face by a factor of 2.0 on average, and on differences between one metal's covers did hardly better than predicting none. Nearly all of those measurements are from one laboratory. No compound has a firm check. Earlier calculations of scattering at faces missed too. For adsorbates in eight small cells, a cutoff of 570 eV, a thicker slab and a denser self-consistent mesh each moved drift_lost by at most 1.5%, four times the summed k-points by at most 3% (but one bare face's by 7%), and a deeper and finer relaxation by at most 6%. Cells 1.5 times as wide moved it by at most 3% for four rough faces and by +13% for an oxidised one, and raised four lone adsorbates' cross-sections by 0 to 23%. A smearing of 0.2 eV can itself change a face's reflections. Quantum wave packets, in tight-binding models fitted to DFT, were run on wide unrelaxed films 4 to 10 nm thick, with a lifetime of 15 fs. Their rise over the bulk's resistivity was the following multiple of this model's for the same finite film: 1.07 to 1.4 for rough Cu(111) and Cu(100), 1.4 to 1.6 for rough Rh(111), 1.6 to 2.4 for rough Mo(100), 0.8 to 0.9 for flat Cu(111), 1.2 to 1.3 for flat Rh(111), and 1.6 to 1.9 for flat Mo(100). On flat Cu(100) they gave a rise of 2 to 4%, where this model gives under 0.5%."], "members": [{"member": "Ir(111)", "r²SCAN": 0.839, "PBEsol": 0.846, "LAK": 0.842, "PBEsol+SOC": 0.855}, {"member": "Ir(100)", "r²SCAN": 0.867, "PBEsol": 0.858, "LAK": 0.865, "PBEsol+SOC": 0.863}], "agreement": {"margin": 0.02, "all methods": {"on_each_member's_sign": {"agree": 2, "disagree": 0}, "on_each_pair's_order": {"agree": 0, "disagree": 0, "too_close_to_tell": 1}}, "PBEsol against r²SCAN": {"on_each_member's_sign": {"agree": 2, "disagree": 0}, "on_each_pair's_order": {"agree": 0, "disagree": 0, "too_close_to_tell": 1}, "mean_difference": -0.001, "mean_absolute_difference_as_percent_of_the_mean_size": 0.9, "mean_absolute_difference_in_changes_between_members_as_percent_of_their_mean_size": 57.1}, "LAK against r²SCAN": {"on_each_member's_sign": {"agree": 2, "disagree": 0}, "on_each_pair's_order": {"agree": 1, "disagree": 0}, "mean_difference": 0.0005, "mean_absolute_difference_as_percent_of_the_mean_size": 0.3, "mean_absolute_difference_in_changes_between_members_as_percent_of_their_mean_size": 17.9}, "PBEsol+SOC against r²SCAN": {"on_each_member's_sign": {"agree": 2, "disagree": 0}, "on_each_pair's_order": {"agree": 0, "disagree": 0, "too_close_to_tell": 1}, "mean_difference": 0.006, "mean_absolute_difference_as_percent_of_the_mean_size": 1.2, "mean_absolute_difference_in_changes_between_members_as_percent_of_their_mean_size": 71.4}}}, {"quantity": "one face's added resistivity times the film's thickness, in µΩ cm nm", "methods_and_checks": ["Plane-wave PAW DFT in the DFT code gave the probabilities with which the face reflects each Bloch state at the Fermi level of a half-infinite crystal into each other one. Boltzmann's equation then gave what that costs a current along the face, with the crystal's own band velocities and one mean free path for all states. Nothing is fitted. Structures were relaxed in r²SCAN (with rVV10 under a sheet), in cells about 1 nm wide, but for steps and ordered layers. A learned potential first relaxed any defects and roughness, and annealed or melted any cover that was laid at random, which may have ordered. All methods share those structures. Faces and their endings were chosen by their geometry, and not by their energies. drift_lost is 0 for a face that keeps every electron's velocity along it, and 1 for a diffuse one, and it passes 1 where electrons are turned back. One minus it is the specularity that gives a thick film the same resistivity under Fuchs' boundary condition on this crystal's own Fermi surface. That isn't the one that the free-electron formula would fit, nor the share that keeps its wavevector. The added resistivity times the thickness is for one such face on a film that is much thicker than the mean free path, and doesn't depend on that path. Both are means over the current's directions in the face, unless one is named. A point defect's cross-section is the rise in drift_lost over the flat bare face's, times the area for each defect. The atoms are frozen. Left out are roughness on scales beyond the cell, any conduction by surface states or by a covering layer itself, collisions while an electron lingers at the face, and a thin film's own quantised bands. This method missed its lab check. The main method differed from 14 measured rises in resistivity of thin single-crystal films, of 6 elemental metals, by a factor of 1.8 on average (all too low), with a guessed roughness or cover and the other face diffuse. In the one magnet it was over fourfold too low. It differed from 12 measured effects of covering or roughening a face by a factor of 2.0 on average, and on differences between one metal's covers did hardly better than predicting none. Nearly all of those measurements are from one laboratory. No compound has a firm check. Earlier calculations of scattering at faces missed too. For adsorbates in eight small cells, a cutoff of 570 eV, a thicker slab and a denser self-consistent mesh each moved drift_lost by at most 1.5%, four times the summed k-points by at most 3% (but one bare face's by 7%), and a deeper and finer relaxation by at most 6%. Cells 1.5 times as wide moved it by at most 3% for four rough faces and by +13% for an oxidised one, and raised four lone adsorbates' cross-sections by 0 to 23%. A smearing of 0.2 eV can itself change a face's reflections. Quantum wave packets, in tight-binding models fitted to DFT, were run on wide unrelaxed films 4 to 10 nm thick, with a lifetime of 15 fs. Their rise over the bulk's resistivity was the following multiple of this model's for the same finite film: 1.07 to 1.4 for rough Cu(111) and Cu(100), 1.4 to 1.6 for rough Rh(111), 1.6 to 2.4 for rough Mo(100), 0.8 to 0.9 for flat Cu(111), 1.2 to 1.3 for flat Rh(111), and 1.6 to 1.9 for flat Mo(100). On flat Cu(100) they gave a rise of 2 to 4%, where this model gives under 0.5%."], "members": [{"member": "Ir(111)", "r²SCAN": 4.92, "PBEsol": 4.97, "LAK": 4.98, "PBEsol+SOC": 5.33}, {"member": "Ir(100)", "r²SCAN": 6.43, "PBEsol": 6.3, "LAK": 6.49, "PBEsol+SOC": 6.63}], "agreement": {"margin": 0.3, "all methods": {"on_each_member's_sign": {"agree": 2, "disagree": 0}, "on_each_pair's_order": {"agree": 1, "disagree": 0}}, "PBEsol against r²SCAN": {"on_each_member's_sign": {"agree": 2, "disagree": 0}, "on_each_pair's_order": {"agree": 1, "disagree": 0}, "mean_difference": -0.04, "mean_absolute_difference_as_percent_of_the_mean_size": 1.6, "mean_absolute_difference_in_changes_between_members_as_percent_of_their_mean_size": 11.9}, "LAK against r²SCAN": {"on_each_member's_sign": {"agree": 2, "disagree": 0}, "on_each_pair's_order": {"agree": 1, "disagree": 0}, "mean_difference": 0.06, "mean_absolute_difference_as_percent_of_the_mean_size": 1.1, "mean_absolute_difference_in_changes_between_members_as_percent_of_their_mean_size": 0.0}, "PBEsol+SOC against r²SCAN": {"on_each_member's_sign": {"agree": 2, "disagree": 0}, "on_each_pair's_order": {"agree": 1, "disagree": 0}, "mean_difference": 0.305, "mean_absolute_difference_as_percent_of_the_mean_size": 5.4, "mean_absolute_difference_in_changes_between_members_as_percent_of_their_mean_size": 13.9}}}]}